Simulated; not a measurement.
{"formula": "BaY2ZnO5", "space_group": "Pnma", "property": "relaxed structure and ground state", "method": {"name": "LDA", "program": "dft", "in_general": "The crystal is relaxed with density functional theory in a plane-wave PAW code, using LDA, the local density approximation, with spin. DFT starts from a learned potential's guess (PET-MAD or PET-OMat) where that lies near the starting structure, and from the starting structure too where the guess goes far. A few collinear magnetic orders are tried wherever a moment survives, and the relaxation keeps the starting symmetry unless such an order lowers it. All this is at 0 K, for perfectly ordered crystals, without zero-point energy, spin–orbit coupling, a Hubbard U or long-range dispersion forces.", "caveats": ["Its PAW files were made for PBE, and in tests two programs' LDA formation energies typically differed by 0.01 eV per atom, and by 0.02 in oxides."]}, "structure": {"cell": {"a": 12.126, "b": 5.616, "c": 6.949}, "sites": [["Ba", "4c", 0.0999, 0.25, 0.0771], ["Y", "4c", 0.2076, 0.25, 0.6207], ["Y", "4c", 0.4253, 0.25, 0.9004], ["Zn", "4c", 0.3493, 0.25, 0.3093], ["O", "4c", 0.3998, 0.25, 0.5746], ["O", "8d", 0.0649, 0.5029, 0.6674], ["O", "8d", 0.2244, 0.4984, 0.3585]], "relaxed_in": "LDA", "starting_structure": "a measured one from the Crystallography Open Database", "before_relaxation": {"space_group": "Pnma", "cell": {"a": 12.324, "b": 5.706, "c": 7.068}, "sites": [["Ba", "4c", 0.0996, 0.25, 0.0767], ["Y", "4c", 0.2063, 0.25, 0.622], ["Y", "4c", 0.4266, 0.25, 0.8956], ["Zn", "4c", 0.3495, 0.25, 0.3058], ["O", "4c", 0.394, 0.25, 0.575], ["O", "8d", 0.063, 0.513, 0.667], ["O", "8d", 0.243, 0.52, 0.355]]}}, "values": {"volume_Å3_per_atom": 13.14, "density_g_per_cm3": 6.46, "formation_energy_eV_per_atom": -3.245, "band_gap_eV": 3.12, "least_direct_gap_eV": 3.12, "magnetic_order": "none"}, "measured": ["Measured at an unlisted temperature: a = 12.324 Å, b = 5.706 Å and c = 7.068 Å (Michel and Raveau, Journal of Solid State Chemistry, 1983; COD 1001250). The relaxed volume is 4.8% smaller. In the measured cell, the relaxed fractional coordinates put every atom within 0.27 Å of its measured place."], "notes_on_the_results": {"notes": ["Relaxed BaY₂ZnO₅: space group Pnma, 36 atoms in the primitive cell, 13.14 Å³ per atom, 6.46 g/cm³", "Neighbours: Ba has 11 O at 2.64 to 3.21 Å and 1 Zn at 3.14 Å. Y1 and Y2 have 7 O at 2.26 to 2.35 Å and 1 Zn at 2.76 to 2.99 Å. Zn has 5 O (1 at 1.94, 2 at 2.00 and 2 at 2.09 Å) and 2 Y at 2.76 and 2.99 Å [ZnO₅ square pyramid]. O1 has 1 Zn at 1.94 Å, 2 Y at 2.29 and 2.35 Å and 3 Ba (1 at 2.64 and 2 at 2.81 Å). O2 and O3 have 1 Zn at 2.00 to 2.09 Å, 3 Y at 2.26 to 2.33 Å and 2 Ba at 2.84 to 3.21 Å. The shortest Y–Y distance is 3.28 Å, Ba–Y 3.43 Å and Ba–Ba 3.86 Å.", "DFT ends in this structure both from the starting structure and from a learned potential's guess.", "Formation energy: −3.245 eV per atom, from bcc Ba (space group Im-3m), hcp Y (space group P6_3/mmc), hcp Zn (space group P6_3/mmc) and O₂ molecules.", "Magnetism: no moments survive from a start with parallel spins.", "Band gap (LDA): 3.12 eV, direct, at Γ."]}, "run_times": {"this_calculation": ["The learned potential PET-MAD, first guess at the structure, which DFT may not use (36 atoms): 11 s on 4 vCPUs (Intel Xeon).", "LDA single point, 3 runs (36 atoms): from 25 s (80 k-points) to 28 s (24 k-points, spin-polarised) on 4 vCPUs (AMD EPYC), summing to 79 s.", "LDA relaxation, 2 runs (36 atoms): 7 s (18 k-points, 6 steps) and 8 s (24 k-points, 5 steps) on 16 vCPUs (AMD EPYC).", "LDA single point with band energies (36 atoms, 24 k-points, bands at 60 k-points): 14 s on 16 vCPUs (AMD EPYC).", "LDA single point with band energies (36 atoms, 24 k-points, bands at 4 k-points): 15 s on 4 vCPUs (AMD EPYC).", "Together these used 15 vCPU-minutes."]}}